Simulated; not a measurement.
{"formula": "Y3Rh2IrZn3", "space_group": "P-62m", "property": "Mössbauer parameters", "of": {"nucleus": "193Ir"}, "method": {"name": "r²SCAN", "program": "dft", "known_error": "In our tests its isomer shifts missed 7 measured ones by 0.12 mm/s on average, of a range of 2.5, but none was in an alloy."}, "notes": ["The parameters are for atoms at rest. They are calculated with harder PAW data than usual. Velocities are for the γ ray of 73 keV.", "The isomer shift is against Ir metal, from the density at the nucleus by a straight line that is fitted to the measured shifts of 7 sites. So few sites make the known error itself unsure, and five of them are complex ions, which we calculated in salts of our own choice. We have compared this nucleus's splitting with measurement in only one oxide, where they agreed.", "Spin–orbit coupling is left out, which can move the gradients at and beside Ir. In our tests it moved some heavy elements' by next to nothing, and Bi's in Bi₂Se₃ by over half."], "caution": "Some of these results are doubtful; see the notes after them.", "values": {"sites": {"Ir": {"isomer_shift_mm_per_s": 1.23, "quadrupole_splitting_mm_per_s": null}}}, "structure": {"cell": {"a": 7.069, "c": 3.913}, "sites": [["Y", "3f", 0.4078, 0, 0], ["Rh", "2d", "1/3", "2/3", 0.5], ["Ir", "1a", 0, 0, 0], ["Zn", "3g", 0.756, 0, 0.5]], "relaxed_in": "r²SCAN", "starting_structure": "a calculated one from the Open Quantum Materials Database"}, "ground_state": {"method": "r²SCAN", "program": "dft", "energy_above_hull_meV_per_atom": 27, "magnetic_order": "none"}, "notes_on_the_results": {"notes": ["At Ir the quadrupole splitting comes out as 0.38 mm/s in size. That isn't given as a value, since a coarser mesh of k-points changes it by 0.11 mm/s."]}, "run_times": {"this_property": ["r²SCAN single point with electric field gradients (9 atoms, 3,024 k-points, 800 eV cutoff): 78 s on 16 vCPUs (AMD EPYC).", "r²SCAN single point with electric field gradients (9 atoms, 1,296 k-points, 800 eV cutoff): 1.7 min on 4 vCPUs (AMD EPYC).", "Together these used 28 vCPU-minutes."]}}